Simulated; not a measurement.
{"formula": "W3Si", "space_group": "Pm-3n", "property": "relaxed structure and formation energy", "method": {"name": "r²SCAN", "program": "our DFT code", "known_error": "On alloys and other crystals with few anions or none in our tests, it missed measured formation enthalpies by 0.05 eV per atom and volumes by 1.5% on average. Its competing phases and elements may have used one too. Put on one zero, their energies agreed within 0.13 meV per atom in nine of ten, but about one magnetic run in fifty ended in another state."}, "notes": ["A learned potential took the relaxation's first steps, and DFT finished it. No distortion of lower symmetry was looked for, except any that an order of spins or orbitals brings, so the crystal may be unstable against one.", "The values with spin–orbit coupling rest on a further run, with no atom moved. All the others leave it out. In our tests on six compounds, our DFT code and VASP differed by 0.01 eV per atom on average in the coupling's effect on the formation energy.", "The hull is built from a list of measured and predicted phases of these elements, in the same method. Most of those were relaxed by a learned potential and then loosely by DFT, which in a few left the potential's cell as it was.", "In our tests the cohesive energies of 22 transition metals missed by 0.4 eV per atom on average, and a compound carries its elements' errors in proportion.", "The states at the Fermi level are averaged over about 0.1 eV.", "The formation energy is relative to bcc W and diamond Si."], "caution": "Some of these results are doubtful; see the notes after them.", "values": {"formation_energy_eV_per_atom": -0.054, "energy_above_hull_meV_per_atom": 64, "cohesive_energy_eV_per_atom": 7.2, "band_gap_eV": 0.0, "states_at_fermi_level_per_eV_per_atom": 0.38, "unenhanced_sommerfeld_coefficient_mJ_per_K2_per_mol_of_atoms": 0.9, "density_g_per_cm3": 16.22, "volume_Å3_per_atom": 14.83, "magnetic_order": "none", "formation_energy_with_spin_orbit_eV_per_atom": -0.03, "band_gap_with_spin_orbit_eV": 0.0, "states_at_fermi_level_with_spin_orbit_per_eV_per_atom": 0.39, "dimensions_of_bonding": 3, "is_polar": false, "nearest_neighbours_Å": {"W–W": 2.46, "W–Si": 2.75}, "neighbours": {"W": "10 W (2 at 2.46 and 8 at 3.01 Å) and 4 Si at 2.75 Å", "Si": "12 W at 2.75 Å [icosahedron]"}, "lowest_mixture_of_other_formulas": [{"formula": "W2Si", "space_group": "Fddd", "share_of_atoms": 0.75, "formation_energy_eV_per_atom": -0.158, "structure_is_from": "OQMD"}, {"formula": "W", "share_of_atoms": 0.25}], "energy_above_that_mixture_meV_per_atom": 64}, "measured": ["Measured: band gap 0 eV (A15, a metal, no gap).", "Measured: density 16.2 g/cm³ (X-ray)."], "structure": {"cell": {"a": 4.914}, "sites": [["W", "6c", 0.25, 0, 0.5], ["Si", "2a", 0, 0, 0]], "relaxed_in": "r²SCAN", "before_relaxation": {"source": "a calculated one from the Alexandria database", "space_group": "Pm-3n", "cell": {"a": 4.946}, "sites": [["W", "6c", 0.25, 0, 0.5], ["Si", "2a", 0, 0, 0]]}}, "notes_on_the_results": {"notes": ["Learned potentials relaxed some other structures of this formula and put them higher, and DFT didn't calculate them, so one may still be lower.", "The relaxed crystal is itself among the listed phases, one built by analogy with a form of Mo₃Si.", "No lower state came from starting with parallel spins."]}, "run_times": {"relaxation_and_ground_state": ["The learned potential PET-MAD, first guess at the structure, which DFT may not use (8 atoms): 14 s on 4 vCPUs (AMD EPYC).", "Our DFT code, r²SCAN single point, 5 runs (8 atoms): from 6 s (256 k-points, light settings) to 11 s (5×5×5 k-mesh, spin-polarised) on 4 vCPUs (AMD EPYC), summing to 44 s.", "Our DFT code, r²SCAN relaxation (8 atoms, 500 k-points, 4 steps): 10 s on 4 vCPUs (AMD EPYC).", "Our DFT code, r²SCAN single point with band energies (8 atoms, 500 k-points, bands at 85 k-points): 12 s on 4 vCPUs (AMD EPYC).", "Our DFT code, r²SCAN single point with density of states (8 atoms, 256 k-points, 2,048-point k-mesh for the density of states): 9 s on 4 vCPUs (AMD EPYC).", "Our DFT code, r²SCAN+SOC single point with density of states (8 atoms, 256 k-points, 2,048-point k-mesh for the density of states): 12 s on 16 vCPUs (AMD EPYC).", "Together these used 9.1 vCPU-minutes."]}}